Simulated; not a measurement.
{"series": "As on Li's site in different crystals", "what_changes": "the host, in order of its band gap", "about": "These values are gathered from the members' own records, and the series may have further members that aren't given here. A pair of members is compared in the methods that have both. The methods disagree on it if two put it in opposite orders, each by more than any stated margin, and it's otherwise too close to tell if one is within that margin. Signs are counted likewise. A percentage is null where the mean size is within the margin. Agreement between methods doesn't show that they're right.", "quantities": [{"quantity": "formation energy from the elements at 0 K, with the Fermi level in mid-gap, in eV", "methods_and_checks": ["The guest comes from its element at 0 K, and any atom that it replaces returns to its own, so no compound limits their chemical potentials. The Fermi level is in the middle of HSE06's gap, and each method has its own lowest charge there. The elements have r²SCAN's structures and magnetic orders in each method, but for weak moments and moves worth under 0.05 eV, and any change that r²SCAN found in a larger supercell is added in each. Unless it's noted otherwise, the r²SCAN and rev-vdW-DF2 values are VASP's, shifted by our DFT code's difference from it on single points in r²SCAN. The HSE06 value comes from the same code and supercells as its levels, with no dispersion forces. The rev-vdW-DF2 value comes from single points in VASP on r²SCAN's structures and spins, at each charge within 0.5 eV of the lowest in r²SCAN. HSE06's and rev-vdW-DF2's formation energies haven't been checked against measurements."], "members": [{"member": "LiNbO3 (R3c)", "r²SCAN": 1.59, "HSE06": 1.47, "rev-vdW-DF2": 1.89}, {"member": "LiTaO3 (R3c)", "note": "The charge in mid-gap is +4 in r²SCAN, +2 in rev-vdW-DF2.", "r²SCAN": 3.02, "rev-vdW-DF2": 3.03}], "agreement": {"margin": 0.1, "all methods": {"on_each_member's_sign": {"agree": 2, "disagree": 0}, "on_each_pair's_order": {"agree": 1, "disagree": 0}}, "rev-vdW-DF2 against r²SCAN": {"on_each_member's_sign": {"agree": 2, "disagree": 0}, "on_each_pair's_order": {"agree": 1, "disagree": 0}, "mean_difference": 0.155, "mean_absolute_difference_as_percent_of_the_mean_size": 6.7, "mean_absolute_difference_in_changes_between_members_as_percent_of_their_mean_size": 20.3}}}]}